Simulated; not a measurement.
{"formula": "MnRuRh4", "space_group": "P4/mmm", "property": "magnetic ground state among collinear orders", "method": {"name": "r²SCAN", "program": "dft", "known_error": "On metals of V to Ni other than oxides and halides in our tests, it told rightly whether a magnet has a net moment or is an antiferromagnet in 82 of 96, made strong magnets' net moments 14% too large on average, and gave moments to 13 of 22 that have no magnetic order. Its competing phases and elements may have used any of our builds. Put on one zero, their energies agreed within 0.13 meV per atom in nine of ten, but about one magnetic run in fifty ended in another state."}, "notes": ["The moments are spins alone, and a site's is that within a sphere whose radius is about 0.4 of its atom's shortest bond.", "A label such as Rh1 counts that element's sites, in the structure's order.", "Plain r²SCAN's moments in the antiferromagnetic metals that we tested were about right where the measured ones are large, but 1 to 2 μB too high where those are about 2 μB or less. Plain r²SCAN also gives moments, small or large, to many metals that have no magnetic order."], "caution": "Some of these results are doubtful; see the notes after them.", "structure": {"cell": {"a": 2.694, "c": 11.24}, "sites": [["Mn", "1a", 0, 0, 0], ["Ru", "1d", 0.5, 0.5, 0.5], ["Rh", "2g", 0, 0, 0.3346], ["Rh", "2h", 0.5, 0.5, 0.1614]], "relaxed_in": "r²SCAN", "starting_structure": "a calculated one from the Alexandria database"}, "values": {"magnetic_order": "antiferromagnetic", "kind_of_order_is_decided_in_this_method": true, "net_moment_μB_per_formula_unit": 0.0, "site_moments_μB": {"Mn": [3.52, -3.52], "Rh1": [0.05, -0.05]}, "list_of_orders": [{"order": "the ground state's order (spins opposed in all of the Mn–Mn pairs at 2.71 Å, none at 3.83 Å and half at 11.23 Å)", "energy_meV_per_magnetic_atom": -235}, {"order": "spins opposed in all of the Mn–Mn pairs at 2.71 Å, none at 3.83 Å and none at 11.23 Å", "energy_meV_per_magnetic_atom": -232}, {"order": "spins opposed in all of the Mn–Mn pairs at 2.71 Å, none at 3.83 Å and all at 11.23 Å", "energy_meV_per_magnetic_atom": -228}, {"order": "spins opposed in 3/4 of the Mn–Mn pairs at 2.71 Å, half at 3.83 Å and half at 11.23 Å", "energy_meV_per_magnetic_atom": -189}, {"order": "parallel spins", "energy_meV_per_magnetic_atom": 0}]}, "ground_state": {"method": "r²SCAN", "program": "dft", "energy_above_hull_meV_per_atom": 33}, "notes_on_the_results": {"notes": ["By their coarse meshes of k-points, the list's energies can be several meV off.", "Spins are opposed in all of the Mn–Mn pairs at 2.69 Å and in none at 3.81 Å.", "This is the lowest state found from ten collinear starts. The list's distances and energies, per Mn, are from rougher runs with fewer k-points, on the structure relaxed from parallel spins. With the two compared states relaxed and with the full k-points, this state lies 239 meV per Mn below parallel spins. The list leaves out further states, from −143 up."]}}